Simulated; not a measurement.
{"formula": "NaTl2BiF6", "space_group": "P2_1/c", "property": "relaxed structure and formation energy", "method": {"name": "r²SCAN", "program": "dft", "known_error": "On oxides and halides in our tests, it missed measured formation enthalpies by 0.07 eV per atom and volumes by 1% on average. Its competing phases and elements may have used any of our builds. Put on one zero, their energies agreed within 0.13 meV per atom in nine of ten, but about one magnetic run in fifty ended in another state."}, "notes": ["A learned potential took the relaxation's first steps, and DFT finished it. No distortion of lower symmetry was looked for, except any that an order of spins or orbitals brings, so the crystal may be unstable against one.", "The values with spin–orbit coupling rest on a further run, with no atom moved. All the others leave it out. In our tests on four compounds of Pb, formation energies lay 0.12 eV per atom below measured enthalpies on average without the coupling, and 0.03 below with it.", "The hull is built from a list of measured and predicted phases of these elements, in the same method. Most of those were relaxed by a learned potential and then loosely by DFT, which in a few left the potential's cell as it was.", "Without spin–orbit coupling, which lowers free atoms of Tl, Pb, Bi and Po, the cohesive energy is too high.", "A label such as F1 counts that element's sites, in the structure's order.", "Through its 6 F, Na shares faces with 2 Tl, edges with 6 Tl, and corners with 6 Bi. Through its 9 F, Tl shares faces with 1 Na and 1 Bi, edges with 3 Na, 6 Tl and 3 Bi, and corners with 6 Tl. Through its 6 F, Bi shares faces with 2 Tl, edges with 6 Tl, and corners with 6 Na.", "The formation energy is relative to bcc Na, hcp Tl, rhombohedral Bi and F₂ molecules.", "Our list of phases has no other structure of this formula, so none was compared.", "Without spin–orbit coupling, the gap in r²SCAN of a compound of Pb, Bi or Po can be far wider than the real one, as it is in PbTe and Bi₂Te₃.", "With spin–orbit coupling a gap in r²SCAN is usually too narrow, so it needn't be nearer the real one than the gap without."], "values": {"formation_energy_eV_per_atom": -2.378, "energy_above_hull_meV_per_atom": 33, "cohesive_energy_eV_per_atom": 3.66, "band_gap_eV": 4.4, "gap_is_direct": false, "least_direct_gap_eV": 4.44, "density_g_per_cm3": 7.01, "volume_Å3_per_atom": 17.88, "magnetic_order": "none", "formation_energy_with_spin_orbit_eV_per_atom": -2.28, "band_gap_with_spin_orbit_eV": 4.09, "least_direct_gap_with_spin_orbit_eV": 4.12, "dimensions_of_bonding": 3, "is_polar": false, "nearest_neighbours_Å": {"Bi–F": 2.26, "Na–F": 2.28, "Tl–F": 2.81}, "neighbours": {"Na": "6 F (2 at 2.28 and 4 at 2.29 Å) [NaF₆ octahedron]", "Tl": "9 F at 2.81 to 3.42 Å [3 more F at 3.56 to 3.59 Å]", "Bi": "6 F (2 at 2.26 and 4 at 2.27 Å) [BiF₆ octahedron]", "F1": "1 Bi at 2.27 Å, 1 Na at 2.28 Å and 3 Tl (1 at 2.83, 1 at 2.88 and 1 at 3.37 Å)", "F2": "1 Bi at 2.27 Å, 1 Na at 2.29 Å and 2 Tl at 2.81 and 2.88 Å", "F3": "1 Bi at 2.26 Å, 1 Na at 2.29 Å and 3 Tl (1 at 2.81, 1 at 3.06 and 1 at 3.33 Å)"}, "shortest_distances_of_other_pairs_Å": {"Na–Tl": 3.79, "Tl–Bi": 3.81}, "lowest_mixture_of_other_formulas": [{"formula": "NaBiF4", "space_group": "P3", "share_of_atoms": 0.6, "formation_energy_eV_per_atom": -2.763, "structure_is_from": "our own calculations"}, {"formula": "TlF", "space_group": "Pbcm", "share_of_atoms": 0.4, "formation_energy_eV_per_atom": -1.882, "structure_is_from": "the Materials Project"}], "energy_above_that_mixture_meV_per_atom": 33}, "structure": {"cell": {"a": 6.385, "b": 6.297, "c": 10.9, "beta": 125.29}, "sites": [["Na", "2a", 0, 0, 0], ["Tl", "4e", 0.2357, 0.0113, 0.7484], ["Bi", "2d", 0.5, 0, 0.5], ["F", "4e", 0.1986, 0.2396, 0.4565], ["F", "4e", 0.2166, 0.741, 0.455], ["F", "4e", 0.3234, 0.0099, 0.2509]], "relaxed_in": "r²SCAN", "before_relaxation": {"source": "a calculated one from the Alexandria database", "space_group": "P2_1/c", "cell": {"a": 6.427, "b": 6.471, "c": 11.137, "beta": 125.05}, "sites": [["Na", "2a", 0, 0, 0], ["Tl", "4e", 0.2438, 0.0271, 0.7499], ["Bi", "2d", 0.5, 0, 0.5], ["F", "4e", 0.1825, 0.2105, 0.4642], ["F", "4e", 0.2538, 0.7181, 0.462], ["F", "4e", 0.3247, 0.0193, 0.254]]}}, "notes_on_the_results": {"notes": ["No moments survive from a start with parallel spins.", "The band gap is indirect, from the zone-boundary point k = (0, 0.5, 0.5) to a point near k = (0.19, 0.22, −0.19). The least direct gap lies at a point near k = (0.2, 0.27, −0.2). Here k is in the reciprocal axes of the conventional cell."]}, "run_times": {"relaxation_and_ground_state": ["The learned potential PET-MAD, first guess at the structure, which DFT may not use (20 atoms): 10 s on 4 vCPUs (Intel Xeon).", "r²SCAN single point, 2 runs (20 atoms): 14 s (24 k-points) and 36 s (36 k-points, spin-polarised) on 4 vCPUs (Intel Xeon).", "r²SCAN relaxation, 3 runs (20 atoms): from 8 s (24 k-points, 2 steps) to 22 s (36 k-points, 9 steps) on 16 vCPUs (Intel Xeon), summing to 43 s.", "r²SCAN single point with band energies, 2 runs (20 atoms, 24 k-points): 12 s (bands at 84 k-points) and 13 s (bands at 41 k-points) on 16 vCPUs (Intel Xeon).", "r²SCAN+SOC single point with band energies, 2 runs (20 atoms, 24 k-points): 19 s (bands at 16 k-points) and 25 s (with a search for the band edges over many further k-points) on 16 vCPUs (Intel Xeon).", "Together these used 34 vCPU-minutes."]}}